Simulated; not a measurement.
{"formula": "KTl2PaS4", "space_group": "P2/m", "property": "spin–orbit splittings at the band edges", "method": {"name": "r²SCAN with spin–orbit coupling", "program": "dft", "known_error": "In our tests on 11 semiconductors with no atom heavier than tellurium, r²SCAN's split-off energies were typically 5% under the measured ones (in Carrier and Wei, arXiv:cond-mat/0403409), while its gaps are usually too narrow, and its spin splittings have had only one test against measurement (Sakano et al., arXiv:1205.3005)."}, "notes": ["The bands, and so the gap, were made self-consistent with spin–orbit coupling, with no atom moved.", "The crystal has an inversion, which with time reversal keeps every level twofold, so no band's spins are split.", "Coordinates of k are in the reciprocal axes of the conventional cell.", "The remaining notes are on the crystal's structure and ground state.", "Few compounds of Pa have been made, so a missing competing phase is likelier than usual.", "Without spin–orbit coupling, a narrow gap in r²SCAN+rVV10 of a compound of Sb, Te, Hg or Tl can be too wide as well as too narrow.", "With spin–orbit coupling a gap in r²SCAN+rVV10 is usually too narrow, so it needn't be nearer the real one than the gap without."], "structure": {"cell": {"a": 7.438, "b": 4.139, "c": 7.671, "beta": 107.99}, "sites": [["K", "1a", 0, 0, 0], ["Tl", "1f", 0, 0.5, 0.5], ["Tl", "1g", 0.5, 0, 0.5], ["Pa", "1e", 0.5, 0.5, 0], ["S", "2m", 0.2967, 0, 0.7975], ["S", "2n", 0.2916, 0.5, 0.208]], "relaxed_in": "r²SCAN+rVV10", "starting_structure": "a calculated one from the Alexandria database"}, "values": {"r²SCAN_gap_without_the_coupling_eV": 0.99, "r²SCAN_gap_with_the_coupling_eV": 0.74, "valence_top_at": "zone-boundary point k = (0, 0, 0.5)", "conduction_bottom_at": "zone-boundary point k = (0.5, 0.5, −0.5)", "valence_spin_splitting_meV": 0, "valence_spin_splitting_coefficient_α_eV_Å": 0, "conduction_spin_splitting_meV": 0, "conduction_spin_splitting_coefficient_α_eV_Å": 0}, "ground_state": {"method": "r²SCAN+rVV10", "program": "dft", "energy_above_hull_meV_per_atom": 14, "magnetic_order": "none"}, "notes_on_the_results": {"notes": ["Without the coupling, neither edge is a threefold level that lies clear of the other bands, so no split-off energy is given."]}, "run_times": {"this_property": ["r²SCAN single point, 2 runs (8 atoms): 6 s (48 k-points) and 13 s (168 k-points) on 4 vCPUs (AMD EPYC).", "r²SCAN single point with band energies, 2 runs (8 atoms, 48 k-points): 8 s (bands at 38 k-points) and 11 s (bands at 110 k-points) on 4 vCPUs (AMD EPYC).", "r²SCAN+SOC single point with band energies (8 atoms, 48 k-points, with a search for the band edges over many further k-points): 19 s on 16 vCPUs (Intel Xeon).", "Together these used 7.6 vCPU-minutes."]}}